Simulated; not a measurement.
{"formula": "Sr2Pd5In4", "space_group": "Fmmm", "property": "orbital make-up of the electronic states", "method": {"name": "r²SCAN, with Löwdin's projections of the states", "program": "our DFT code", "known_error": "In our tests on 61 crystals, our DFT code and VASP agreed within 0.05 eV on a centre and 1 point on a share nine times in ten, but another choice of orbitals often changes a share by 10 to 60% of itself, and typically moves a centre by 0.1 eV, or by 0.3 for an early metal's d and 0.7 for a metal's p."}, "notes": ["Our DFT code projects the states on free atoms' orbitals, made orthogonal by Löwdin's method, and our own script averages over energy, so counts and shares are approximate.", "A shell's centre is the mean energy of the middle 80% of its filled states, over all its element's atoms, and its marks are the means around their 10% and 90% points. Its count includes its share of the bonds, so a formally empty shell has one too.", "Energies are from the Fermi level, and states are counted down to −12 eV, or −17 for In 5s and In 5p. A shell may have gaps between its marks, so its centre is a mean and needn't be a level. Weight in a distant band can pull a mark far out, and the centre too.", "Densities of states are of both spins, and are converged to about 5%, except beside narrow peaks and in dips. Those at the Fermi level are averaged over about 0.1 eV, so beside a steep edge they take in its tail.", "The rest of the states lies in shells that aren't named, such as most elements' outer s, or in no orbital, as between the atoms. Most metals' empty p shells aren't projected on, so their neighbours' counts and shares take in part of that weight.", "The empty d shell of Sr is projected on for the shares, and not for the counts.", "The d shell of Sr is wide enough to take in part of the neighbours' states, so its weight at the Fermi level can be too high.", "These states are calculated without spin–orbit coupling, which would split In 5p."], "structure": {"cell": {"a": 6, "b": 10.127, "c": 16.483}, "sites": [["Sr", "8i", 0, 0, 0.3722], ["Pd", "4a", 0, 0, 0], ["Pd", "8e", 0.25, 0.25, 0], ["Pd", "8f", 0.25, 0.25, 0.25], ["In", "16m", 0, 0.1612, 0.1283]], "relaxed_in": "r²SCAN", "starting_structure": "a calculated one from the Alexandria database"}, "values": {"filled_shells": {"Pd 4d": {"electrons_per_atom": 9.4, "centre_eV": -3.01, "lower_mark_eV": -4.3, "upper_mark_eV": -1.9}, "In 5s": {"electrons_per_atom": 1.3, "centre_eV": -5.9, "lower_mark_eV": -7.8, "upper_mark_eV": -1.7}, "In 5p": {"electrons_per_atom": 2.2, "centre_eV": -2.72, "lower_mark_eV": -5.6, "upper_mark_eV": -0.5}}, "states_at_the_fermi_level_per_eV_per_atom": 0.36, "mean_states_per_eV_per_atom_in_ranges_from_the_fermi_level": {"−1.5 to 0 eV": 0.39, "−0.3 to 0 eV": 0.36, "0 to 0.3 eV": 0.44, "0 to 1.5 eV": 0.46}, "shares_at_the_fermi_level_percent": {"In 5p": 45, "Pd 4d": 28, "Sr 4d": 12, "In 5s": 5, "the rest": 10}, "states_at_the_fermi_level_per_eV_per_atom_of_its_element": {"Sr 4d": 0.24, "Pd 4d": 0.22, "In 5s": 0.051, "In 5p": 0.44}}, "ground_state": {"method": "r²SCAN", "program": "our DFT code", "energy_above_hull_meV_per_atom": 62, "magnetic_order": "none"}, "notes_on_the_results": {"notes": ["Within 1.5 eV of the Fermi level the density of states, per eV and atom and averaged over about 0.1 eV, is highest (0.55) at +0.80 eV. Within 1.5 eV of the Fermi level it is lowest (0.28) at −0.65 eV."]}, "run_times": {"this_property": ["Our DFT code, r²SCAN single point with density of states, 2 runs (11 atoms, 7×7×7 k-mesh, 13×13×13 k-mesh for the density of states): 45 to 49 s each on 16 vCPUs (AMD EPYC).", "Of these, the runs added for the analysis of the shells (methods run: r²SCAN) used 13 vCPU-minutes.", "Of these, the runs added for the analysis of the Fermi level (methods run: r²SCAN) used 12 vCPU-minutes.", "A calculation may also rest on runs that weren't added for it."]}}